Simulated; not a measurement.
{"material": "amorphous Hf₀.₅Si₀.₅O₁.₇₁N₀.₁₉ on 4H-SiC", "family": "amorphous insulators on GaN and silicon carbide", "design": {"channel": "4H-SiC", "host": "Hf", "guest": "Si", "share": 0.5, "nitrogen": 0.1}, "what": "one cell of amorphous Hf₀.₅Si₀.₅O₁.₇₁N₀.₁₉", "formula": "Hf19N8O64Si19", "method": "Quenched from the melt with the learned potential PET-MAD, which also gave the vibrations, and relaxed with its cell in r²SCAN (our DFT code). The gap with vibrations is from one snapshot, so its difference from the gap at rest is noisy. A gap is at Γ. It passes over one filled level for every 20 anions, and up to as many empty ones that are spread over fewer than ten atoms. The optical permittivity is from r²SCAN in VASP.", "check_against_measurements": {"summary": "Barriers for holes were compared with 18 photoemission values from three groups, mostly of simple oxides on GaN. A change of insulator within one group's values was 0.63 eV off, against 1.03 eV for predicting no change, but among the metal oxides alone it was hardly better than predicting no change. Barriers for electrons failed the same check (1.6 eV off, no better than no change), and oxynitrides, the interface's own dipole and the other properties are unchecked.", "properties": {"barrier for holes": {"bar": "missed, with an error in a change of 0.63 eV, where 0.5 was allowed and predicting no change gives 1.03", "least_change_taken_as_resolved": "0.65 eV"}}, "failed": {"barrier for electrons": "an error in a change of 1.63 eV, against a bar of 0.50 and 1.60 for predicting no change"}}, "known_limit": "Against 12 measured cases on GaN and SiC, ten of this method's conduction edges were within about 0.8 eV, as often high as low. MgO's was about 3 eV too low, and that of an oxide of Al and Ti 1.5 eV too high. So a change in the barrier for electrons between insulators was no better than predicting none.", "caveats": ["By our own rule, a cell is partly crystallised if its cations' strongest Bragg peak is over half a perfect crystal's. Glassy ones have 0.15 to 0.4 of it, and some lie between.", "The hybrid's gaps of these glasses can miss those of real films by about 2 eV either way. Silica's is 9.9 eV against a measured 8.9 (Afanas'ev and Stesmans, 2000), and MgO's barriers on GaN are 2.3 eV for holes and 0.1 for electrons, against a measured 1.2 and 2.8 (Supardan and colleagues, 2019)."], "quench_ps": 13.8, "partly_crystallised": false, "density_g_cm3": 5.495, "optical_permittivity_zz": 3.236, "gap_ev": {"r2scan": 4.412, "hse06": 5.091, "dielectric_dependent_pbe0": 6.388, "dielectric_dependent_pbe0_with_vibrations": 6.399}, "cations": {"Hf": {"anions_around": 5.789, "median_bond_angstrom": 2.08}, "Si": {"anions_around": 3.947, "median_bond_angstrom": 1.631}}, "largest_force_left_ev_angstrom": 0.054, "structure_from_learned_potential": {"lattice_angstrom": [[11.541, 0.0, 0.0], [0.0, 11.541, 0.0], [0.0, 0.0, 11.541]], "sites_fractional": [["O", 0.8358, 0.9726, 0.6194], ["Si", 0.8784, 0.2727, 0.3366], ["O", 0.9302, 0.3292, 0.2227], ["N", 0.3498, 0.4438, 0.3916], ["O", 0.3402, 0.2733, 0.9519], ["Si", 0.2605, 0.1041, 0.2629], ["Si", 0.9824, 0.4438, 0.9195], ["Si", 0.8702, 0.019, 0.7509], ["Si", 0.1351, 0.0401, 0.7805], ["O", 0.0305, 0.3921, 0.6325], ["Hf", 0.4965, 0.7046, 0.596], ["O", 0.6276, 0.6444, 0.8675], ["N", 0.4041, 0.3461, 0.1685], ["O", 0.8968, 0.5641, 0.6381], ["O", 0.2033, 0.9245, 0.4975], ["O", 0.9584, 0.9845, 0.0764], ["Hf", 0.2108, 0.261, 0.8409], ["O", 0.2331, 0.6366, 0.0029], ["O", 0.6668, 0.9028, 0.4063], ["O", 0.2729, 0.1516, 0.1309], ["Hf", 0.2845, 0.6101, 0.3747], ["Hf", 0.7824, 0.703, 0.1453], ["Hf", 0.7257, 0.2725, 0.7964], ["O", 0.3711, 0.9151, 0.0509], ["O", 0.2186, 0.6491, 0.7807], ["O", 0.4235, 0.0722, 0.8219], ["O", 0.1418, 0.1009, 0.3339], ["Hf", 0.3891, 0.4353, 0.569], ["N", 0.8945, 0.7439, 0.4838], ["O", 0.0889, 0.7889, 0.924], ["O", 0.8732, 0.1345, 0.3383], ["Hf", 0.7425, 0.8333, 0.5465], ["O", 0.6721, 0.4208, 0.8676], ["O", 0.9055, 0.4356, 0.0324], ["O", 0.5142, 0.9065, 0.2246], ["Si", 0.6468, 0.1951, 0.0696], ["N", 0.0729, 0.7464, 0.6248], ["Hf", 0.698, 0.7943, 0.8337], ["N", 0.8597, 0.1603, 0.7373], ["O", 0.2145, 0.9348, 0.735], ["Hf", 0.9716, 0.6365, 0.3521], ["O", 0.7966, 0.3499, 0.6218], ["O", 0.8941, 0.4091, 0.8114], ["O", 0.5933, 0.8879, 0.9272], ["Si", 0.0645, 0.3775, 0.4964], ["Si", 0.6329, 0.8603, 0.2782], ["Hf", 0.8734, 0.1517, 0.5585], ["Hf", 0.9481, 0.8803, 0.949], ["N", 0.3326, 0.7408, 0.2131], ["O", 0.6099, 0.8253, 0.6764], ["O", 0.7176, 0.1493, 0.5034], ["Si", 0.6321, 0.5283, 0.9446], ["O", 0.5732, 0.464, 0.4998], ["Hf", 0.6165, 0.5779, 0.3759], ["Si", 0.2558, 0.6504, 0.1366], ["O", 0.1184, 0.7227, 0.3806], ["O", 0.5553, 0.5047, 0.2373], ["O", 0.0042, 0.9802, 0.7947], ["O", 0.9442, 0.6906, 0.1901], ["O", 0.4499, 0.6657, 0.4296], ["O", 0.5367, 0.283, 0.3403], ["O", 0.3309, 0.1996, 0.3425], ["O", 0.1804, 0.3024, 0.4987], ["Si", 0.379, 0.8784, 0.1869], ["Hf", 0.1866, 0.126, 0.5032], ["O", 0.3259, 0.3168, 0.7134], ["N", 0.3487, 0.0572, 0.5821], ["O", 0.6694, 0.1748, 0.9315], ["O", 0.3084, 0.9724, 0.2636], ["O", 0.6373, 0.7206, 0.2628], ["Si", 0.9006, 0.4303, 0.6721], ["O", 0.7198, 0.563, 0.0575], ["Hf", 0.6278, 0.2941, 0.4831], ["Si", 0.5276, 0.4198, 0.1306], ["O", 0.9507, 0.9129, 0.3245], ["O", 0.205, 0.5565, 0.2216], ["Si", 0.4029, 0.3232, 0.3198], ["O", 0.0333, 0.5736, 0.8962], ["O", 0.7917, 0.5638, 0.2867], ["O", 0.0455, 0.4914, 0.4183], ["O", 0.7273, 0.1105, 0.1437], ["Si", 0.1412, 0.663, 0.8976], ["O", 0.4996, 0.1516, 0.0717], ["O", 0.8202, 0.7666, 0.9807], ["Hf", 0.8628, 0.0133, 0.2148], ["O", 0.7577, 0.3433, 0.3551], ["Si", 0.2053, 0.6898, 0.6464], ["O", 0.3264, 0.7882, 0.6238], ["O", 0.0238, 0.051, 0.5277], ["O", 0.8065, 0.9461, 0.8515], ["O", 0.6558, 0.6836, 0.516], ["O", 0.8352, 0.7621, 0.7054], ["Si", 0.2857, 0.93, 0.6119], ["Hf", 0.0403, 0.8738, 0.4617], ["Si", 0.9348, 0.6984, 0.6237], ["Hf", 0.4332, 0.177, 0.6836], ["O", 0.6003, 0.2276, 0.6939], ["Hf", 0.4826, 0.0053, 0.9606], ["O", 0.0925, 0.3588, 0.9073], ["O", 0.5107, 0.4974, 0.0124], ["O", 0.745, 0.8806, 0.1902], ["O", 0.1465, 0.1525, 0.6943], ["O", 0.4561, 0.2794, 0.54], ["O", 0.9594, 0.2864, 0.4556], ["Hf", 0.7951, 0.4242, 0.1663], ["O", 0.4555, 0.5643, 0.6687], ["N", 0.649, 0.3344, 0.112], ["Si", 0.3733, 0.2353, 0.0799], ["O", 0.2488, 0.5878, 0.5557], ["O", 0.1694, 0.1013, 0.8998]]}, "structure_after_r2scan": {"lattice_angstrom": [[11.29, 0.231, 0.014], [0.231, 11.615, -0.072], [0.014, -0.072, 11.668]], "sites_fractional": [["O", 0.8294, 0.9754, 0.6139], ["Si", 0.8933, 0.2621, 0.3315], ["O", 0.9412, 0.3044, 0.2117], ["N", 0.3461, 0.4398, 0.4031], ["O", 0.3348, 0.285, 0.9632], ["Si", 0.2672, 0.1131, 0.2687], ["Si", 0.989, 0.4367, 0.9144], ["Si", 0.8649, 0.0164, 0.7453], ["Si", 0.1323, 0.0268, 0.7809], ["O", 0.0296, 0.3972, 0.6272], ["Hf", 0.498, 0.6794, 0.5911], ["O", 0.6192, 0.6509, 0.8719], ["N", 0.4045, 0.3535, 0.1738], ["O", 0.8854, 0.5665, 0.6372], ["O", 0.2031, 0.9221, 0.5031], ["O", 0.955, 0.9812, 0.0761], ["Hf", 0.2212, 0.2355, 0.8471], ["O", 0.2375, 0.6356, 0.0032], ["O", 0.67, 0.914, 0.3951], ["O", 0.2782, 0.1585, 0.137], ["Hf", 0.2829, 0.6069, 0.3775], ["Hf", 0.7861, 0.7028, 0.1346], ["Hf", 0.7307, 0.268, 0.8096], ["O", 0.3581, 0.9241, 0.0504], ["O", 0.2196, 0.6462, 0.7806], ["O", 0.3844, 0.1003, 0.8273], ["O", 0.1473, 0.1185, 0.3427], ["Hf", 0.3475, 0.4193, 0.5819], ["N", 0.8879, 0.744, 0.4824], ["O", 0.0802, 0.7814, 0.9232], ["O", 0.8766, 0.1277, 0.3477], ["Hf", 0.7284, 0.8412, 0.5421], ["O", 0.6664, 0.4243, 0.8638], ["O", 0.9162, 0.4294, 0.0304], ["O", 0.5146, 0.912, 0.2122], ["Si", 0.6545, 0.1997, 0.0811], ["N", 0.0649, 0.7467, 0.6281], ["Hf", 0.6851, 0.7986, 0.8284], ["N", 0.8648, 0.1576, 0.7374], ["O", 0.2228, 0.9244, 0.7361], ["Hf", 0.9706, 0.638, 0.3508], ["O", 0.7991, 0.3468, 0.6206], ["O", 0.8938, 0.4135, 0.809], ["O", 0.5719, 0.9086, 0.9043], ["Si", 0.0677, 0.3769, 0.4941], ["Si", 0.6363, 0.8682, 0.2691], ["Hf", 0.8699, 0.158, 0.5604], ["Hf", 0.9406, 0.8835, 0.9448], ["N", 0.3331, 0.7489, 0.2078], ["O", 0.5948, 0.8152, 0.6723], ["O", 0.7086, 0.1617, 0.5137], ["Si", 0.6289, 0.532, 0.9443], ["O", 0.6238, 0.4878, 0.4939], ["Hf", 0.6244, 0.5876, 0.3623], ["Si", 0.2631, 0.6536, 0.1354], ["O", 0.1192, 0.7175, 0.3866], ["O", 0.5375, 0.5218, 0.2356], ["O", 0.0009, 0.9673, 0.7873], ["O", 0.9473, 0.6914, 0.1899], ["O", 0.4424, 0.6641, 0.4283], ["O", 0.5437, 0.2993, 0.3437], ["O", 0.348, 0.2013, 0.3421], ["O", 0.1912, 0.303, 0.5101], ["Si", 0.3751, 0.8843, 0.1833], ["Hf", 0.1846, 0.1174, 0.5126], ["O", 0.3167, 0.2989, 0.7131], ["N", 0.359, 0.0443, 0.5833], ["O", 0.7115, 0.1868, 0.9543], ["O", 0.307, 0.9782, 0.2667], ["O", 0.6438, 0.7287, 0.2539], ["Si", 0.8968, 0.4334, 0.6713], ["O", 0.7221, 0.5612, 0.0534], ["Hf", 0.6411, 0.3178, 0.4767], ["Si", 0.5253, 0.4296, 0.1336], ["O", 0.9565, 0.9069, 0.3262], ["O", 0.2164, 0.5594, 0.2193], ["Si", 0.4052, 0.329, 0.3219], ["O", 0.0408, 0.5641, 0.897], ["O", 0.7964, 0.5602, 0.2773], ["O", 0.0457, 0.4874, 0.4128], ["O", 0.7233, 0.1131, 0.1647], ["Si", 0.1428, 0.6573, 0.8988], ["O", 0.5056, 0.1592, 0.0633], ["O", 0.8126, 0.7715, 0.9747], ["Hf", 0.866, 0.01, 0.2188], ["O", 0.7744, 0.3432, 0.3485], ["Si", 0.2005, 0.6871, 0.6489], ["O", 0.3263, 0.7741, 0.6206], ["O", 0.0213, 0.0482, 0.5273], ["O", 0.7967, 0.9474, 0.8435], ["O", 0.6476, 0.7022, 0.4955], ["O", 0.8225, 0.7661, 0.7005], ["Si", 0.2934, 0.9199, 0.6124], ["Hf", 0.0357, 0.8712, 0.4691], ["Si", 0.9254, 0.6987, 0.6214], ["Hf", 0.4442, 0.1704, 0.6773], ["O", 0.6017, 0.1881, 0.7417], ["Hf", 0.4559, 0.0187, 0.9565], ["O", 0.0952, 0.3434, 0.8942], ["O", 0.5071, 0.5021, 0.0143], ["O", 0.7504, 0.8832, 0.1822], ["O", 0.1439, 0.137, 0.6959], ["O", 0.4805, 0.2993, 0.5638], ["O", 0.9721, 0.2804, 0.4518], ["Hf", 0.8072, 0.4178, 0.1643], ["O", 0.4454, 0.539, 0.6552], ["N", 0.6512, 0.3411, 0.1199], ["Si", 0.3741, 0.2451, 0.0864], ["O", 0.2349, 0.5811, 0.5577], ["O", 0.1578, 0.0839, 0.903]]}, "run_times": ["r²SCAN and HSE06 on the channel's crystal in our DFT code (8 atoms): 8 s on 16 vCPUs (Intel Xeon).", "melt, quench and vibrations of the glass with PET-MAD, 6 runs (110 atoms): 925 to 1,493 s each on 4 vCPUs (Intel Xeon).", "r²SCAN relaxation of the glass in our DFT code, 6 runs (110 atoms): 160 to 501 s each on 16 vCPUs (AMD EPYC).", "levels of the glass in our DFT code, once with HSE06 and twice with dielectric-dependent PBE0, 6 runs (110 atoms): 530 to 707 s each on 16 vCPUs (AMD EPYC, Intel Xeon).", "melt and quench of the insulator on the channel with PET-MAD, 10 runs (284 atoms): 623 to 2,651 s each on 16 vCPUs (AMD EPYC, Intel Xeon).", "r²SCAN relaxation of the stack in our DFT code, 10 runs (380 atoms): 234 to 429 s each on 16 vCPUs (AMD EPYC, Intel Xeon)."]}